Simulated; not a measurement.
{"formula": "C16H14O7", "space_group": "P-1", "property": "band gap", "method": {"name": "HSE06, without phonons or spin–orbit coupling, but for the values that name the coupling", "program": "dft", "known_error": ""}, "notes": ["HSE06's band edges were sought on its k-mesh, at points where the ground state's bands lie at or near their edges, and where its own levels pointed to a narrower gap. So a place that symmetry doesn't fix is usually taken from those bands, and is only rough.", "Coordinates of k are in the reciprocal axes of the conventional cell."], "structure": {"cell": {"a": 6.548, "b": 9.265, "c": 12.144, "alpha": 78.4, "beta": 78.66, "gamma": 89.45}, "sites": [["C", "2i", 0.0177, 0.3244, 0.091], ["C", "2i", 0.0313, 0.9286, 0.8171], ["C", "2i", 0.0267, 0.0764, 0.8283], ["C", "2i", 0.0914, 0.8935, 0.7089], ["C", "2i", 0.083, 0.1874, 0.733], ["C", "2i", 0.1456, 0.006, 0.6135], ["C", "2i", 0.1444, 0.1543, 0.6234], ["C", "2i", 0.2172, 0.2696, 0.524], ["C", "2i", 0.23, 0.4176, 0.5218], ["C", "2i", 0.3106, 0.5154, 0.4178], ["C", "2i", 0.3195, 0.6755, 0.4224], ["C", "2i", 0.3683, 0.3081, 0.3215], ["C", "2i", 0.3789, 0.4634, 0.319], ["C", "2i", 0.4035, 0.9166, 0.3136], ["C", "2i", 0.443, 0.7027, 0.0321], ["C", "2i", 0.4845, 0.5533, 0.206], ["H", "2i", -0.0174, 0.1013, 0.913], ["H", "2i", 0.0698, 0.3833, 0.0031], ["H", "2i", 0.1245, 0.3495, 0.1437], ["H", "2i", 0.0826, 0.3001, 0.7448], ["H", "2i", 0.0985, 0.7807, 0.6976], ["H", "2i", 0.1402, 0.6461, 0.8741], ["H", "2i", 0.1815, 0.4611, 0.5986], ["H", "2i", 0.1925, 0.9769, 0.5306], ["H", "2i", 0.2473, 0.9573, 0.3149], ["H", "2i", 0.3144, 0.7585, 0.9991], ["H", "2i", 0.4638, 0.9431, 0.3845], ["H", "2i", 0.506, 0.9625, 0.2326], ["H", "2i", 0.4791, 0.3647, 0.0263], ["H", "2i", 0.4448, 0.2187, 0.9557], ["O", "2i", 0.0245, 0.1717, 0.0847], ["O", "2i", 0.2598, 0.7211, 0.5098], ["O", "2i", 0.282, 0.2189, 0.4263], ["O", "2i", 0.3277, 0.4344, 0.8234], ["O", "2i", 0.3502, 0.6106, 0.1412], ["O", "2i", 0.3989, 0.7589, 0.321], ["O", "2i", 0.4245, 0.2479, 0.2411]], "relaxed_in": "r²SCAN+rVV10", "starting_structure": "a measured one from the Crystallography Open Database"}, "values": {"band_gap_eV": 2.57, "gap_type": "indirect", "valence_top_at": "near k = (0.19, 0.19, 0.33)", "conduction_bottom_at": "zone-boundary point k = (0.5, −0.5, 0)", "least_direct_gap_eV": 2.6, "least_direct_gap_at": "near k = (0.39, 0.26, 0.68)", "band_gap_with_spin_orbit_eV": 2.57}, "ground_state": {"method": "r²SCAN+rVV10", "program": "dft", "energy_above_hull_meV_per_atom": 260, "band_gap_eV": 1.95, "magnetic_order": "none"}, "notes_on_the_results": {"notes": ["Spin–orbit coupling doesn't change the gap in r²SCAN on this structure, and so is taken not to change HSE06's.", "The remaining notes are on the crystal's structure and ground state.", "Its volume ends 9% smaller than in the measured structure from which it began. The calculation leaves out thermal and zero-point expansion."]}, "run_times": {"this_property": ["HSE06 single point with band energies (74 atoms, 12 k-points, bands at 6 k-points): 74 s on 32 vCPUs (Intel Xeon).", "r²SCAN single point, 2 runs (74 atoms): 15 s (16 k-points) and 34 s (60 k-points) on 16 vCPUs (Intel Xeon).", "r²SCAN single point with band energies, 3 runs (74 atoms, 16 k-points): from 28 s (bands at 15 k-points) to 99 s (bands at 87 k-points) on 16 vCPUs (Intel Xeon), summing to 2.6 min.", "r²SCAN+SOC single point with band energies (74 atoms, 16 k-points, with a search for the band edges over many further k-points): 79 s on 16 vCPUs (Intel Xeon).", "Together these used 1.9 vCPU-hours.", "Of these, the runs added for a study of the band edges with spin–orbit coupling (methods run: r²SCAN, r²SCAN+SOC) used 77 vCPU-minutes.", "A calculation may also rest on runs that weren't added for it."]}}